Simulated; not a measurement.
{"formula": "Pr5As2O10Cl", "space_group": "C2/m", "property": "relaxed structure and formation energy", "method": {"name": "r²SCAN", "program": "our DFT code", "known_error": "On compounds of trivalent lanthanides with 4f in the core in our tests, it missed measured volumes by 1.5% and five formation enthalpies by 0.1 eV per atom on average. Its competing phases and elements may have used one too. Put on one zero, their energies agreed within 0.13 meV per atom in nine of ten, but about one magnetic run in fifty ended in another state."}, "notes": ["The hull is built from a list of measured and predicted phases of these elements, in the same method. Most of those were relaxed by a learned potential and then loosely by DFT, which in a few left the potential's cell as it was.", "A label such as Pr1 counts that element's sites, in the structure's order.", "Our list of phases has no other structure of this formula, so none was compared.", "Pr is calculated as trivalent, with its 4f electrons held in the core, so their moment and levels are left out. Its PAW file is pslibrary's, regenerated with an added f projector that was set by agreement with VASP.", "Holding 4f in the core leaves false steps in formation energy from one lanthanide to the next. In our tests against measurement, and relative to La₂O₃, the sesquioxides in plain r²SCAN are bound too weakly by 0.4 eV for each Pr, 0.25 for Nd and 0.1 for Sm, and too strongly by up to 0.1 for Tb to Er and 0.2 for Tm. Gd's and Lu's, with 4f in the valence, are 0.15 and 0.2 too weak on that scale. The steps are smaller in alloys. The energy above the hull mostly cancels these steps. A frozen 4f shell overstates the lanthanides' contraction. In our r²SCAN tests against measured cells, insulators' volumes were typically 2% too large with Pr or Nd and 1 to 2% too small with Dy to Tm, against 0.5% too large with Y, La or Lu. Pr's filled 4f level can really lie above the anions' bands, and narrow the gap greatly. Pr₂O₃'s measured optical gap is 3.9 eV (quoted by Boust et al., arXiv:2110.00400), while in our test HSE06 gave 5.3 with Pr's 4f shell frozen.", "The gap in r²SCAN is usually too narrow, unless a real 4f level lies inside it."], "caution": "Some of these results are doubtful; see the notes after them.", "values": {"formation_energy_eV_per_atom": -3.017, "energy_above_hull_meV_per_atom": 0, "band_gap_eV": 3.58, "gap_is_direct": false, "least_direct_gap_eV": 3.67, "density_g_per_cm3": 5.9, "volume_Å3_per_atom": 16.42, "magnetic_order_without_4f_moments": "none", "dimensions_of_bonding": 3, "is_polar": false, "nearest_neighbours_Å": {"As–O": 1.76, "Pr–O": 2.32, "O–Cl": 3.29}, "neighbours": {"Pr1": "8 O (4 at 2.46 and 4 at 2.55 Å) [PrO₈ cube]", "Pr2": "6 O (2 at 2.37, 2 at 2.39 and 2 at 2.56 Å) and 1 Cl at 3.43 Å", "Pr3": "6 O at 2.32 to 2.59 Å and 2 Cl at 3.44 Å", "As": "3 O (1 at 1.76 and 2 at 1.80 Å) [AsO₃ trigonal pyramid]", "O1": "1 As at 1.76 Å and 2 Pr at 2.38 and 2.59 Å", "O2": "4 Pr at 2.32 to 2.46 Å", "O3": "1 As at 1.80 Å and 3 Pr (1 at 2.52, 1 at 2.55 and 1 at 2.56 Å)", "Cl": "4 O at 3.29 Å and 6 Pr (2 at 3.43 and 4 at 3.44 Å)"}, "shortest_distances_of_other_pairs_Å": {"Pr–As": 3.37, "Pr–Pr": 3.75}, "lowest_mixture_of_other_formulas": [{"formula": "Pr3As2O7Cl", "space_group": "P4_2/mnm", "share_of_atoms": 0.722, "formation_energy_eV_per_atom": -2.792, "structure_is_by_analogy": true}, {"formula": "Pr2O3", "space_group": "Ia-3", "share_of_atoms": 0.278, "formation_energy_eV_per_atom": -3.548, "structure_is_from": "the Materials Project"}], "energy_above_that_mixture_meV_per_atom": -15}, "structure": {"cell": {"a": 12.607, "b": 5.738, "c": 9.162, "beta": 116.93}, "sites": [["Pr", "2a", 0, 0, 0], ["Pr", "4i", 0.2515, 0, 0.8687], ["Pr", "4i", 0.5023, 0, 0.2944], ["As", "4i", 0.2165, 0, 0.3901], ["O", "4i", 0.3574, 0, 0.3936], ["O", "8j", 0.1197, 0.2539, 0.9158], ["O", "8j", 0.143, 0.2322, 0.2485], ["Cl", "2c", 0, 0, 0.5]], "relaxed_in": "r²SCAN", "before_relaxation": {"source": "a calculated one from the Materials Project", "space_group": "C2/m", "cell": {"a": 12.635, "b": 5.783, "c": 9.217, "beta": 116.53}, "sites": [["Pr", "2a", 0, 0, 0], ["Pr", "4i", 0.2522, 0, 0.8707], ["Pr", "4i", 0.4998, 0, 0.292], ["As", "4i", 0.2154, 0, 0.3906], ["O", "4i", 0.359, 0, 0.3967], ["O", "8j", 0.1205, 0.2537, 0.9162], ["O", "8j", 0.1416, 0.2345, 0.2465], ["Cl", "2c", 0, 0, 0.5]]}}, "notes_on_the_results": {"notes": ["A learned potential took the relaxation's first steps, and DFT finished it. Its relaxation looked for no distortion of lower symmetry, except any that an order of spins or orbitals brings. A separate calculation of its harmonic phonons, in the same method, gave an imaginary mode. That may mean that the crystal would distort at 0 K. These values are for the structure as given.", "Through its 8 O, Pr1 shares edges with 10 Pr and 2 As. Through its 6 O and 1 Cl, Pr2 shares edges with 9 Pr, and corners with 3 Pr and 2 As. Through its 6 O and 2 Cl, Pr3 shares a face with 1 Pr, edges with 6 Pr, and corners with 6 Pr and 4 As. Through its 3 O, As shares an edge with 1 Pr, and corners with 6 Pr.", "The formation energy is relative to double hcp Pr, black As (not its usual form), O₂ molecules and Cl₂ molecules.", "The relaxed crystal is itself among the listed phases, one from the Materials Project, and the Materials Project or the COD lists a sample in its space group.", "No moments survive from a start with parallel spins.", "The band gap is indirect, from the zone-boundary point k = (0.5, 0.5, 0) to Γ. The least direct gap lies at Γ. Here k is in the reciprocal axes of the conventional cell."]}, "run_times": {"relaxation_and_ground_state": ["The learned potential PET-OMat, first guess at the structure, which DFT may not use (18 atoms): 10 s on 4 vCPUs (AMD EPYC).", "Our DFT code, r²SCAN single point (18 atoms, 36 k-points, spin-polarised): 12 s on 4 vCPUs (AMD EPYC 9R45).", "Our DFT code, r²SCAN single point (18 atoms, 162 k-points): 7 s on 16 vCPUs (AMD EPYC).", "Our DFT code, r²SCAN relaxation (18 atoms, 36 k-points, 8 steps): 22 s on 16 vCPUs (Intel Xeon Platinum 8259CL).", "Our DFT code, r²SCAN single point with band energies, 2 runs (18 atoms, 36 k-points): 14 s (bands at 27 k-points) and 28 s (bands at 78 k-points) on 4 vCPUs (Intel Xeon 6975P-C).", "Together these used 12 vCPU-minutes."]}}